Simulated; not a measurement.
{"series": "Wet etching of Si(NH₂)₂(OH)–OSiH₃, with 3 further water molecules", "what_changes": "the etchant", "about": "These values are gathered from the members' own records, and the series may have further members that aren't given here. A pair of members is compared in the methods that have both. The methods disagree on it if two put it in opposite orders, each by more than any stated margin, and it's otherwise too close to tell if one is within that margin. Signs are counted likewise. A percentage is null where the mean size is within the margin. Agreement between methods doesn't show that they're right.", "quantities": [{"quantity": "the free-energy barrier at 25 °C, in kJ/mol, as the largest rise from the separate reactants, their complex or an intermediate", "methods_and_checks": ["Each cluster is a free molecule, whose name gives the bond that breaks after a dash, or as atoms 1 and 2 of its SMILES, and one step's rate isn't a film's etch rate. The functionals' values are def2-TZVPD single points by PySCF 2.15.1, in SMD water unless another continuum is named, on B3LYP-D4's structures, which a learned potential proposed, and with B3LYP-D4's vibrations. Any CCSD(T) is Psi4 1.11's DLPNO, with MP2's correction to the basis limit and ωB97M-V's solvation. The separate reactants are the cluster alone, and the etchant with its waters, each at 1 mol/L but for water, which is pure. Every method's barrier is along the path whose top is the lowest found by ωB97M-V, though it may start from a minimum beside that path, and every method's highest free energy is on that same path, which needn't be the lowest by the other methods. These calculations missed their check against measurements. ωB97M-V's barriers are 13 kJ/mol (17%) off on average for molecules in water, and order 49 of 53 clearly different pairs rightly, but its differences are about as far off as the measured ones are large. Against films' etch rates it's 27 kJ/mol (30%) off for Si, Ge and their compounds, and 44 (54%) too low for metals' oxides. It orders only 24 of 35 clear pairs of films rightly, and wrongly makes nitride faster than silica in dilute HF, and Ge slower than Si in H₂O₂.", {"for": ["OH⁻", "H₃O⁺ (hydrolysis)", "water, helped by H₃PO₄", "water, helped by NH₃", "OH⁻ with N(CH₃)₄⁺"], "about": "Water's own path also runs in such a bath, so a barrier above water's doesn't mean that this etchant slows the step."}, {"for": ["two HF", "HF with H₃O⁺", "F⁻ with NH₄⁺", "HF₂⁻ with NH₄⁺", "HF with HCl", "HF with H₃PO₄", "H₃PO₄ with H₃O⁺", "OH⁻ with N(CH₃)₄⁺"], "about": "The etchant's parts start together, and the cost of bringing them together from a dilute bath is left out."}]}, {"quantity": "the path's highest free energy above the separate reactants at 25 °C, in kJ/mol", "methods_and_checks": ["Each cluster is a free molecule, whose name gives the bond that breaks after a dash, or as atoms 1 and 2 of its SMILES, and one step's rate isn't a film's etch rate. The functionals' values are def2-TZVPD single points by PySCF 2.15.1, in SMD water unless another continuum is named, on B3LYP-D4's structures, which a learned potential proposed, and with B3LYP-D4's vibrations. Any CCSD(T) is Psi4 1.11's DLPNO, with MP2's correction to the basis limit and ωB97M-V's solvation. The separate reactants are the cluster alone, and the etchant with its waters, each at 1 mol/L but for water, which is pure. Every method's barrier is along the path whose top is the lowest found by ωB97M-V, though it may start from a minimum beside that path, and every method's highest free energy is on that same path, which needn't be the lowest by the other methods. These calculations missed their check against measurements. ωB97M-V's barriers are 13 kJ/mol (17%) off on average for molecules in water, and order 49 of 53 clearly different pairs rightly, but its differences are about as far off as the measured ones are large. Against films' etch rates it's 27 kJ/mol (30%) off for Si, Ge and their compounds, and 44 (54%) too low for metals' oxides. It orders only 24 of 35 clear pairs of films rightly, and wrongly makes nitride faster than silica in dilute HF, and Ge slower than Si in H₂O₂.", {"for": ["OH⁻", "H₃O⁺ (hydrolysis)", "water, helped by H₃PO₄", "water, helped by NH₃", "OH⁻ with N(CH₃)₄⁺"], "about": "Water's own path also runs in such a bath, so a barrier above water's doesn't mean that this etchant slows the step."}, {"for": ["two HF", "HF with H₃O⁺", "F⁻ with NH₄⁺", "HF₂⁻ with NH₄⁺", "HF with HCl", "HF with H₃PO₄", "H₃PO₄ with H₃O⁺", "OH⁻ with N(CH₃)₄⁺"], "about": "The etchant's parts start together, and the cost of bringing them together from a dilute bath is left out."}], "members": [{"member": "water", "ωB97M-V": 62.8, "PBE0-D3(BJ)": 52.6, "r²SCAN-D4": 42.4, "LC-ωPBE-D3(BJ)": 55.5, "CCSD(T)": 70.8, "ωB97M-V in C-PCM": 71.6}, {"member": "OH⁻", "ωB97M-V": 50.9, "PBE0-D3(BJ)": 51.4, "r²SCAN-D4": 43.9, "LC-ωPBE-D3(BJ)": 55.8, "CCSD(T)": 54.9, "ωB97M-V in C-PCM": 45.3}, {"member": "H₃O⁺ (hydrolysis)", "ωB97M-V": 4.8, "PBE0-D3(BJ)": 6.1, "r²SCAN-D4": 5.0, "LC-ωPBE-D3(BJ)": 6.3, "CCSD(T)": 8.2, "ωB97M-V in C-PCM": 3.1}, {"member": "HF", "ωB97M-V": 25.8, "PBE0-D3(BJ)": 26.4, "r²SCAN-D4": 18.9, "LC-ωPBE-D3(BJ)": 24.9, "CCSD(T)": 33.8, "ωB97M-V in C-PCM": 33.4}, {"member": "F⁻", "ωB97M-V": 67.7, "PBE0-D3(BJ)": 66.5, "r²SCAN-D4": 56.2, "LC-ωPBE-D3(BJ)": 76.9, "CCSD(T)": 70.9, "ωB97M-V in C-PCM": 65.3}, {"member": "HF₂⁻", "ωB97M-V": 48.9, "PBE0-D3(BJ)": 54.4, "r²SCAN-D4": 40.7, "LC-ωPBE-D3(BJ)": 56.0, "ωB97M-V in C-PCM": 57.3}, {"member": "two HF", "ωB97M-V": 11.6, "PBE0-D3(BJ)": 14.0, "r²SCAN-D4": 6.6, "LC-ωPBE-D3(BJ)": 13.8, "ωB97M-V in C-PCM": 14.9}, {"member": "H₂F₃⁻", "ωB97M-V": 28.3, "PBE0-D3(BJ)": 31.4, "r²SCAN-D4": 14.6, "LC-ωPBE-D3(BJ)": 31.7, "ωB97M-V in C-PCM": 46.1}, {"member": "HF with H₃O⁺", "ωB97M-V": -11.8, "PBE0-D3(BJ)": -9.0, "r²SCAN-D4": -13.8, "LC-ωPBE-D3(BJ)": -7.5, "ωB97M-V in C-PCM": -16.9}, {"member": "F⁻ with NH₄⁺", "ωB97M-V": 71.5, "PBE0-D3(BJ)": 69.1, "r²SCAN-D4": 65.5, "LC-ωPBE-D3(BJ)": 74.8, "ωB97M-V in C-PCM": 66.0}, {"member": "HF₂⁻ with NH₄⁺", "ωB97M-V": 33.7, "PBE0-D3(BJ)": 30.8, "r²SCAN-D4": 23.4, "LC-ωPBE-D3(BJ)": 34.7, "ωB97M-V in C-PCM": 41.5}, {"member": "HF with HCl", "ωB97M-V": -12.6, "PBE0-D3(BJ)": -5.2, "r²SCAN-D4": -11.5, "LC-ωPBE-D3(BJ)": -7.9, "ωB97M-V in C-PCM": -17.8}, {"member": "HF with H₃PO₄", "ωB97M-V": 3.8, "PBE0-D3(BJ)": -0.7, "r²SCAN-D4": -6.0, "LC-ωPBE-D3(BJ)": 2.1, "ωB97M-V in C-PCM": 9.5}, {"member": "H₃PO₄", "ωB97M-V": 16.0, "PBE0-D3(BJ)": 13.0, "r²SCAN-D4": 9.6, "LC-ωPBE-D3(BJ)": 11.0, "ωB97M-V in C-PCM": 20.8}, {"member": "H₂PO₄⁻", "ωB97M-V": 35.0, "PBE0-D3(BJ)": 31.2, "r²SCAN-D4": 25.0, "LC-ωPBE-D3(BJ)": 31.6, "ωB97M-V in C-PCM": 41.7}, {"member": "H₃PO₄ with H₃O⁺", "ωB97M-V": -0.4, "PBE0-D3(BJ)": -7.7, "r²SCAN-D4": -6.4, "LC-ωPBE-D3(BJ)": -3.1, "ωB97M-V in C-PCM": 7.9}, {"member": "water, helped by H₃PO₄", "ωB97M-V": 11.1, "PBE0-D3(BJ)": 5.5, "r²SCAN-D4": 0.5, "LC-ωPBE-D3(BJ)": 5.0, "ωB97M-V in C-PCM": 22.9}, {"member": "water, helped by NH₃", "ωB97M-V": 60.8, "PBE0-D3(BJ)": 59.2, "r²SCAN-D4": 45.7, "LC-ωPBE-D3(BJ)": 58.2, "ωB97M-V in C-PCM": 72.7}, {"member": "OH⁻ with N(CH₃)₄⁺", "ωB97M-V": 44.9, "PBE0-D3(BJ)": 46.7, "r²SCAN-D4": 43.5, "LC-ωPBE-D3(BJ)": 48.6, "ωB97M-V in C-PCM": 40.8}, {"member": "HO₂⁻, keeping its O–O bond", "ωB97M-V": 61.7, "PBE0-D3(BJ)": 64.5, "r²SCAN-D4": 52.7, "LC-ωPBE-D3(BJ)": 66.8, "ωB97M-V in C-PCM": 64.2}], "agreement": {"margin": 4.0, "all methods": {"on_each_member's_sign": {"agree": 16, "disagree": 2, "too_close_to_tell": 2}, "on_each_pair's_order": {"agree": 149, "disagree": 14, "too_close_to_tell": 27}}, "PBE0-D3(BJ) against ωB97M-V": {"on_each_member's_sign": {"agree": 18, "disagree": 0, "too_close_to_tell": 2}, "on_each_pair's_order": {"agree": 170, "disagree": 0, "too_close_to_tell": 20}, "mean_difference": -0.715, "mean_absolute_difference_as_percent_of_the_mean_size": 10.6, "mean_absolute_difference_in_changes_between_members_as_percent_of_their_mean_size": 15.8}, "r²SCAN-D4 against ωB97M-V": {"on_each_member's_sign": {"agree": 17, "disagree": 0, "too_close_to_tell": 3}, "on_each_pair's_order": {"agree": 168, "disagree": 1, "too_close_to_tell": 21}, "mean_difference": -7.9, "mean_absolute_difference_as_percent_of_the_mean_size": 24.2, "mean_absolute_difference_in_changes_between_members_as_percent_of_their_mean_size": 18.6}, "LC-ωPBE-D3(BJ) against ωB97M-V": {"on_each_member's_sign": {"agree": 18, "disagree": 0, "too_close_to_tell": 2}, "on_each_pair's_order": {"agree": 170, "disagree": 0, "too_close_to_tell": 20}, "mean_difference": 1.04, "mean_absolute_difference_as_percent_of_the_mean_size": 12.1, "mean_absolute_difference_in_changes_between_members_as_percent_of_their_mean_size": 16.6}, "ωB97M-V in C-PCM against ωB97M-V": {"on_each_member's_sign": {"agree": 17, "disagree": 0, "too_close_to_tell": 3}, "on_each_pair's_order": {"agree": 162, "disagree": 8, "too_close_to_tell": 20}, "mean_difference": 3.79, "mean_absolute_difference_as_percent_of_the_mean_size": 20.3, "mean_absolute_difference_in_changes_between_members_as_percent_of_their_mean_size": 25.0}, "CCSD(T) against ωB97M-V": {"on_each_member's_sign": {"agree": 5, "disagree": 0}, "on_each_pair's_order": {"agree": 9, "disagree": 0, "too_close_to_tell": 1}, "mean_difference": 5.32, "mean_absolute_difference_as_percent_of_the_mean_size": 12.5, "mean_absolute_difference_in_changes_between_members_as_percent_of_their_mean_size": 8.7}}}, {"quantity": "the free energy of the whole reaction with the neutral reagent, between separate molecules with no explicit water at 25 °C, in kJ/mol", "methods_and_checks": ["Each cluster is a free molecule, whose name gives the bond that breaks after a dash, or as atoms 1 and 2 of its SMILES, and one step's rate isn't a film's etch rate. The functionals' values are def2-TZVPD single points by PySCF 2.15.1, in SMD water unless another continuum is named, on B3LYP-D4's structures, which a learned potential proposed, and with B3LYP-D4's vibrations. Any CCSD(T) is Psi4 1.11's DLPNO, with MP2's correction to the basis limit and ωB97M-V's solvation. The separate reactants are the cluster alone, and the etchant with its waters, each at 1 mol/L but for water, which is pure.", "Against eight measured equilibria, ωB97M-V's net reactions are 28 kJ/mol (109%) too favourable for the four in which HF replaces a borate's OH, and 6 (47%) off on average for the rest.", {"for": ["HF"], "about": "Against the NBS tables (Wagman et al., J. Phys. Chem. Ref. Data 11, Suppl. 2, 1982), ωB97M-V in SMD hydrates a lone HF 14 kJ/mol (43%) too weakly, and a water 4 kJ/mol (16%) too strongly, which by itself makes the side with HF too high."}], "members": [{"member": "water", "ωB97M-V": 6.2, "PBE0-D3(BJ)": 7.1, "r²SCAN-D4": 6.1, "LC-ωPBE-D3(BJ)": 8.2, "CCSD(T)": 8.4, "ωB97M-V in C-PCM": 6.8}, {"member": "HF", "ωB97M-V": -36.8, "PBE0-D3(BJ)": -34.5, "r²SCAN-D4": -38.9, "LC-ωPBE-D3(BJ)": -34.2, "CCSD(T)": -34.3, "ωB97M-V in C-PCM": -33.5}, {"member": "H₃PO₄", "note": "The form of N[Si](N)(O)OP(=O)(O)O that is used has NH₃(Si) and O(P) in place of the named form's NH₂(Si) and OH(P), since none was found that is clearly lower by ωB97M-V.", "ωB97M-V": -16.9, "PBE0-D3(BJ)": -21.1, "r²SCAN-D4": -21.1, "LC-ωPBE-D3(BJ)": -21.5, "CCSD(T)": -15.9, "ωB97M-V in C-PCM": -6.4}], "agreement": {"margin": 4.0, "all methods": {"on_each_member's_sign": {"agree": 3, "disagree": 0}, "on_each_pair's_order": {"agree": 3, "disagree": 0}}, "PBE0-D3(BJ) against ωB97M-V": {"on_each_member's_sign": {"agree": 3, "disagree": 0}, "on_each_pair's_order": {"agree": 3, "disagree": 0}, "mean_difference": -0.333, "mean_absolute_difference_as_percent_of_the_mean_size": 12.4, "mean_absolute_difference_in_changes_between_members_as_percent_of_their_mean_size": 15.1}, "r²SCAN-D4 against ωB97M-V": {"on_each_member's_sign": {"agree": 3, "disagree": 0}, "on_each_pair's_order": {"agree": 3, "disagree": 0}, "mean_difference": -2.13, "mean_absolute_difference_as_percent_of_the_mean_size": 10.7, "mean_absolute_difference_in_changes_between_members_as_percent_of_their_mean_size": 9.5}, "LC-ωPBE-D3(BJ) against ωB97M-V": {"on_each_member's_sign": {"agree": 3, "disagree": 0}, "on_each_pair's_order": {"agree": 3, "disagree": 0}, "mean_difference": 0.0, "mean_absolute_difference_as_percent_of_the_mean_size": 15.4, "mean_absolute_difference_in_changes_between_members_as_percent_of_their_mean_size": 16.7}, "CCSD(T) against ωB97M-V": {"on_each_member's_sign": {"agree": 3, "disagree": 0}, "on_each_pair's_order": {"agree": 3, "disagree": 0}, "mean_difference": 1.9, "mean_absolute_difference_as_percent_of_the_mean_size": 9.5, "mean_absolute_difference_in_changes_between_members_as_percent_of_their_mean_size": 3.5}, "ωB97M-V in C-PCM against ωB97M-V": {"on_each_member's_sign": {"agree": 3, "disagree": 0}, "on_each_pair's_order": {"agree": 3, "disagree": 0}, "mean_difference": 4.8, "mean_absolute_difference_as_percent_of_the_mean_size": 24.0, "mean_absolute_difference_in_changes_between_members_as_percent_of_their_mean_size": 23.0}}}]}